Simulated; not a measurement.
{"formula": "Ba2Sr6IrPt", "space_group": "Fm-3m", "property": "Bader charges", "method": {"name": "r²SCAN, with Bader's analysis of the density", "program": "our DFT code", "known_error": "In our tests on over 100 crystals, our DFT code's and VASP's mean charges of an element differed by 0.01 e in the median, and by about 0.3 e at most, in perchlorates, where our DFT code's match a calculation with all the electrons."}, "notes": ["A Bader charge is not an oxidation state: in a salt it's usually smaller, and in an alloy it also counts how the atoms share the space.", "Our own script averages the atoms' charges, and gives any maximum of the density on a bond between two like atoms of a non-metal or metalloid to those atoms.", "Electrons between the atoms, as in an electride, count as an atom's unless the density has a maximum there.", "The values leave out spin–orbit coupling."], "caution": "Some of these results are doubtful; see the notes after them.", "structure": {"cell": {"a": 12.111}, "sites": [["Ba", "8c", 0.25, 0.25, 0.25], ["Sr", "24e", 0.2471, 0, 0], ["Ir", "4a", 0, 0, 0], ["Pt", "4b", 0.5, 0.5, 0.5]], "relaxed_in": "r²SCAN", "starting_structure": "a calculated one from the Alexandria database"}, "values": {"mean_charges_e": {"Ba": null, "Sr": null, "Ir": -2.93, "Pt": -2.48}, "mean_basin_volumes_Å3": {"Ba": 52.0, "Sr": 31.1, "Ir": 61.5, "Pt": 57.6}, "electrons_outside_the_atoms_per_formula_unit": null}, "ground_state": {"method": "r²SCAN", "program": "our DFT code", "energy_above_hull_meV_per_atom": 71, "magnetic_order": "none"}, "notes_on_the_results": {"notes": ["The density has maxima away from the nuclei, whose 1.38 electrons per formula unit belong to no atom.", "Some are so faint that a small change of the density could remove them. Ba has +0.50 e with them and about +0.27 without and Sr has +0.96 e with them and about +0.81 without, so these charges are not settled.", "The basins leave out 8% of the cell, where the density is under 0.001 electrons per bohr³ or belongs to no atom."]}, "run_times": {"this_property": ["Our DFT code, r²SCAN single point with Bader charges (10 atoms, 6×6×6 k-mesh): 15 s on 4 vCPUs (AMD EPYC)."]}}